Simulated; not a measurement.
{"formula": "FeRuRh2Ir4", "space_group": "P4/mmm", "property": "plasma frequency and Fermi velocity", "method": {"name": "r²SCAN", "program": "The DFT code and BoltzTraP2 26.3.1", "known_error": "In our tests on 28 metals, its plasma frequencies missed the measured ones by 13% in the median and were mostly too high, most of all in the magnets Fe and FeSn, at 1.7 and 2.6 times the measured."}, "notes": ["BoltzTraP2 interpolated the bands from 7825 irreducible k-points. The sums over the Fermi surface are at 300 K, without spin–orbit coupling. The plasma frequency is Drude's, unscreened. All electrons are taken to have one mean free path λ, which isn't calculated. Correlations that make electrons heavier are left out.", "These are the figures of the magnetic order that is given, and can change much with that order.", "The remaining notes are on the crystal's structure and ground state.", "r²SCAN puts the magnetic metals Cr, Fe and Co too low in energy beside many of their compounds, so one that has been made can seem unstable, most of all where that element is among its competing phases.", "r²SCAN can give a metal moments that are too large, or that the real one lacks, and can choose the wrong order."], "values": {"plasma_frequency_eV": 4.62, "rms_fermi_velocity_1e5_m_per_s": 3.36, "resistivity_times_mean_free_path_1e-16_ohm_m2": 8.67, "lowest_plasma_frequency_eV": 4.13, "highest_plasma_frequency_eV": 4.85, "resistivity_times_mean_free_path_along_best_axis_1e-16_ohm_m2": 8.08, "resistivity_times_mean_free_path_along_worst_axis_1e-16_ohm_m2": 10.1}, "structure": {"cell": {"a": 3.798, "c": 7.634}, "sites": [["Fe", "1a", 0, 0, 0], ["Ru", "1c", 0.5, 0.5, 0], ["Rh", "1b", 0, 0, 0.5], ["Rh", "1d", 0.5, 0.5, 0.5], ["Ir", "4i", 0, 0.5, 0.2472]], "relaxed_in": "r²SCAN", "starting_structure": "a calculated one from the Alexandria database"}, "ground_state": {"method": "r²SCAN", "program": "dft", "energy_above_hull_meV_per_atom": 60, "magnetic_order": "antiferromagnetic"}, "notes_on_the_results": {"notes": ["The plasma frequency is 4.85 eV in the ab plane and 4.13 along c, with a root mean square of 4.62. On their own k-mesh, these sums have 1.00 states per eV and atom at the Fermi level.", "The resistivity times λ is 8.08 × 10⁻¹⁶ Ω m² in the ab plane and 10.1 along c, with a harmonic mean of 8.67."]}, "run_times": {"this_property": ["r²SCAN single point with band energies, 45 runs (16 atoms, 400 k-points, spin-polarised): from 36 s (bands at 72 k-points) to 90 s (bands at 320 k-points) on 16 vCPUs (AMD EPYC), summing to 45 min.", "BoltzTraP2, band interpolation and Boltzmann transport, 5 runs (16 atoms): from 6 s (30 bands, 72 irreducible k-points) to 53 s (32 bands, 2,835 irreducible k-points) on 4 vCPUs (AMD EPYC), summing to 88 s.", "BoltzTraP2, band interpolation and Boltzmann transport (16 atoms, 32 bands, 7,825 irreducible k-points): 4.3 min on 32 vCPUs (AMD EPYC).", "Together these used 14 vCPU-hours."]}}